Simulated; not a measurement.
{"material": "amorphous SiO₂/largely crystalline HfO₂ with an oxide layer of 75% Th and 25% Ba", "family": "dipole layers between amorphous silica and largely crystalline hafnia", "design": {"dopant": "Th", "codopant": "Ba", "share": 25}, "added_cations_1e14_per_cm2": {"Ba": 1.81, "Th": 5.44}, "method": "Learned potentials made this structure. NEP89 quenched the two films, and PET-MAD relaxed them, and then, with every mass set to 25 u, melted the middle of the stack at 5000 K, held it at 3200 K for 4.5 ps, cooled it to 1400 K in 9 ps and then to 100 K, and relaxed it. r²SCAN at 500 eV (PAW, Γ point, dipole correction) then relaxed it for up to 12 steps, towards 0.12 eV/Å. Atoms tagged 0 stayed where the potentials put them, and those tagged 2 moved as one body. The undoped stacks' and crystalline oxides' values were calculated beforehand in the DFT code, with the same PAW files. A threshold shift is the vacuum step of a blank, which is the same stack with a layer of HfO₂, less this stack's.", "check_against_measurements": "This method missed its check: for six elements, differences between mean shifts were 0.32 V off, where 0.25 was allowed and predicting no change gives 0.44. That supports a large change's direction, and not its size. The other quantities are unchecked. No measured shift was compared for Ba. No measured shift was compared for Th.", "limits": "There is no silicon channel, gate metal or fixed charge, and the layer was put at the interface by hand. The potentials have no explicit long-range electrostatics. PET-MAD's energies favour large dipoles more than r²SCAN's do, so it probably exaggerates differences between layers. The slab's free faces can set its gap. The melt's height is fixed by an assumed volume for each oxide, which the added thickness mostly repeats.", "note": "This is one small glass. Its step scatters from glass to glass by 0.6 to 1.2 V, depending on the layer, so only the mean of many is a prediction. A state's shares are as the DFT code divides it among the atoms, and another division would give other shares.", "zero_of_the_shifts": "The blank only adds HfO₂ to HfO₂, which should shift nothing, yet its vacuum step lies 0.26 ± 0.05 V from that of the stack with no layer, for an unknown cause. So the zero of these shifts is unsure by about that much, and those from the blank were mostly more negative than the measured ones.", "threshold_shift_of_all_cells_V": {"mean": -0.793, "standard_error": 0.072, "cells": 128, "mean_from_the_stack_with_no_layer": -0.529}, "r2SCAN": {"vacuum_step_hafnia_less_silica_eV": -1.294, "slab_gap_eV": 4.115, "highest_filled_state_shares": {"O": 0.95, "Si": 0.0, "Hf": 0.05, "Ba": 0.0, "Th": 0.0}, "lowest_empty_state_shares": {"O": 0.46, "Si": 0.02, "Hf": 0.21, "Ba": 0.03, "Th": 0.29}, "threshold_shift_V": -0.298, "largest_force_left_eV_per_angstrom": 0.07, "dopants": {"Ba": {"effective_coordination_number": 6.67, "oxygen_bond_angstrom": 2.83, "share_of_its_oxygens_on_Si": 0.33, "share_of_its_oxygens_on_Hf": 0.73}, "Th": {"effective_coordination_number": 5.87, "oxygen_bond_angstrom": 2.361, "share_of_its_oxygens_on_Si": 0.47, "share_of_its_oxygens_on_Hf": 0.62}}, "Si_O_Si_bridges": 41, "oxygens_on_one_Si": 14, "O_O_bonds": 0}, "structure_from_the_learned_potentials": {"cell_angstrom": [10.5, 10.5, 30.0], "elements": "O O O Si O Si O Si O O O Si Si O Si O Si O O Si O O O Si Si O O O Si Si O Si O Si O Si O Si O Si O O Si O Si O O O O Si O O O O O O O O O O Si O Si O Si O O O O O Si O O O O O Hf O Hf Hf Hf Hf O O O O Hf O O Hf O O Hf O O Hf O O Hf O O O Hf O O O O Hf O Hf Hf O O O Hf O Hf O Hf O Hf O O Hf O O O O O O O O O O Hf Hf O Hf O Hf O O Hf O O O O Ba Ba O Th O O O O O Th Th O O O O O Th Th Th", "tags": "0001011001011100000101101101110001101010100110110100101011000011010100011111211122112121222222122211211121212212221112121112222121121121221221121111111111111111111111", "positions_angstrom": [[5.747, 2.725, 7.785], [1.735, 3.892, 5.817], [0.318, 4.396, 7.963], [6.254, 3.046, 9.278], [6.294, 5.914, 7.645], [4.458, 3.025, 11.572], [1.328, 3.84, 10.291], [0.259, 4.372, 6.336], [9.318, 0.576, 5.555], [8.95, 7.206, 11.935], [5.131, 6.697, 5.55], [9.262, 9.841, 10.865], [1.0, 5.12, 9.299], [0.544, 3.644, 12.903], [8.843, 1.992, 6.215], [10.344, 5.91, 5.933], [7.461, 5.685, 8.747], [9.013, 8.357, 6.195], [1.593, 8.544, 7.919], [7.527, 7.63, 11.195], [6.5, 4.325, 5.594], [4.984, 10.049, 11.253], [1.517, 1.466, 11.79], [5.953, 2.95, 6.196], [2.772, 7.818, 8.886], [6.443, 7.684, 12.386], [3.918, 0.04, 8.782], [10.448, 6.01, 10.179], [0.324, 3.953, 14.49], [4.875, 0.59, 10.048], [9.634, 3.344, 5.725], [9.035, 6.769, 6.397], [1.346, 0.962, 8.587], [10.438, 7.284, 11.159], [2.633, 7.025, 15.713], [6.416, 5.857, 6.016], [9.285, 10.042, 12.469], [2.049, 9.017, 6.436], [6.28, 1.469, 9.831], [10.226, 0.905, 8.618], [7.162, 6.52, 10.096], [4.352, 7.884, 7.888], [3.193, 3.701, 6.545], [2.205, 6.227, 9.044], [4.184, 6.6, 15.695], [0.735, 9.336, 5.579], [2.84, 8.498, 10.329], [5.285, 3.801, 10.382], [9.304, 1.963, 7.784], [6.461, 7.32, 13.984], [8.743, 6.346, 7.97], [9.842, 10.011, 7.891], [0.935, 7.48, 12.393], [4.4, 3.028, 5.632], [7.798, 9.118, 10.56], [3.531, 5.275, 7.026], [5.287, 2.76, 12.923], [4.468, 4.939, 15.741], [7.236, 1.981, 5.88], [2.794, 10.474, 6.544], [9.833, 9.723, 6.291], [7.792, 6.409, 5.442], [1.521, 3.078, 11.726], [7.06, 5.876, 14.32], [3.943, 6.858, 6.652], [9.582, 0.744, 10.109], [7.516, 4.09, 9.064], [10.389, 8.741, 10.399], [2.828, 7.73, 5.839], [3.059, 2.506, 7.667], [2.815, 0.906, 7.897], [3.884, 1.719, 10.754], [2.213, 2.979, 20.84], [7.51, 2.158, 18.578], [8.203, 10.261, 20.309], [9.225, 10.279, 17.762], [0.476, 5.612, 24.128], [5.762, 2.796, 20.972], [7.282, 1.398, 20.462], [8.772, 3.727, 18.862], [2.228, 8.276, 23.023], [7.475, 5.612, 24.128], [2.84, 5.397, 18.131], [3.788, 0.434, 13.831], [7.477, 6.865, 22.544], [4.617, 3.029, 18.481], [9.226, 8.276, 23.026], [9.218, 10.385, 15.289], [7.474, 4.141, 22.74], [5.723, 3.025, 23.03], [0.475, 9.391, 22.74], [9.224, 4.464, 24.555], [7.477, 0.36, 24.134], [7.474, 1.614, 22.552], [10.469, 2.24, 18.366], [0.476, 0.359, 24.134], [5.73, 9.713, 24.556], [2.226, 4.462, 24.558], [10.392, 1.105, 16.489], [3.217, 8.374, 19.89], [7.478, 9.393, 22.737], [5.457, 0.619, 19.5], [7.404, 6.777, 20.443], [10.02, 5.349, 14.754], [5.721, 1.657, 24.507], [7.761, 8.012, 18.516], [2.224, 6.905, 24.496], [2.011, 9.454, 18.75], [5.726, 6.907, 24.498], [3.974, 5.612, 24.126], [9.448, 9.026, 19.418], [3.972, 4.139, 22.738], [9.224, 9.711, 24.558], [9.227, 1.655, 24.507], [0.664, 1.688, 20.218], [9.699, 7.75, 16.122], [4.044, 2.043, 20.169], [2.223, 1.652, 24.509], [2.8, 10.362, 15.65], [5.723, 4.466, 24.552], [8.139, 9.084, 16.617], [2.548, 0.879, 19.415], [0.482, 10.206, 20.038], [2.224, 3.022, 23.033], [0.475, 6.864, 22.543], [3.976, 6.865, 22.543], [2.228, 9.71, 24.554], [6.693, 2.396, 15.728], [9.228, 6.905, 24.5], [6.002, 8.278, 20.9], [3.566, 9.446, 17.379], [0.475, 1.612, 22.551], [9.834, 2.834, 15.238], [5.566, 6.115, 19.531], [9.224, 3.024, 23.032], [4.917, 5.053, 18.014], [3.973, 1.613, 22.551], [5.728, 8.276, 23.024], [1.178, 10.131, 16.923], [3.978, 0.359, 24.134], [3.98, 9.392, 22.74], [1.708, 1.551, 15.419], [5.903, 1.547, 17.359], [0.476, 4.139, 22.741], [9.222, 2.56, 20.689], [1.747, 4.208, 15.243], [1.667, 9.445, 14.138], [6.67, 0.424, 13.384], [2.314, 5.917, 20.524], [9.112, 7.802, 20.925], [10.122, 8.512, 14.026], [5.024, 6.976, 17.056], [4.893, 7.378, 14.442], [7.353, 8.503, 14.685], [9.678, 4.758, 17.416], [6.411, 10.118, 17.033], [2.683, 10.011, 12.057], [5.242, 8.649, 18.84], [0.675, 7.842, 18.621], [4.177, 1.422, 16.267], [8.408, 5.126, 20.118], [3.049, 3.62, 12.225], [6.973, 4.552, 17.608], [3.622, 2.925, 14.743], [0.917, 6.139, 16.857], [7.932, 4.37, 15.646]]}, "structure_after_r2SCAN": {"cell_angstrom": [10.5, 10.5, 30.0], "elements": "O O O Si O Si O Si O O O Si Si O Si O Si O O Si O O O Si Si O O O Si Si O Si O Si O Si O Si O Si O O Si O Si O O O O Si O O O O O O O O O O Si O Si O Si O O O O O Si O O O O O Hf O Hf Hf Hf Hf O O O O Hf O O Hf O O Hf O O Hf O O Hf O O O Hf O O O O Hf O Hf Hf O O O Hf O Hf O Hf O Hf O O Hf O O O O O O O O O O Hf Hf O Hf O Hf O O Hf O O O O Ba Ba O Th O O O O O Th Th O O O O O Th Th Th", "tags": "0001011001011100000101101101110001101010100110110100101011000011010100011111211122112121222222122211211121212212221112121112222121121121221221121111111111111111111111", "positions_angstrom": [[5.747, 2.725, 7.785], [1.735, 3.892, 5.817], [0.318, 4.396, 7.963], [6.258, 3.058, 9.268], [6.294, 5.914, 7.645], [4.447, 3.057, 11.511], [1.361, 3.846, 10.21], [0.259, 4.372, 6.336], [9.318, 0.576, 5.555], [8.927, 7.24, 11.841], [5.131, 6.697, 5.55], [9.245, 9.842, 10.794], [1.011, 5.136, 9.268], [0.497, 3.655, 12.755], [8.843, 1.992, 6.215], [10.344, 5.91, 5.933], [7.461, 5.685, 8.747], [9.013, 8.357, 6.195], [1.593, 8.544, 7.919], [7.515, 7.677, 11.096], [6.5, 4.325, 5.594], [5.022, 10.058, 11.213], [1.51, 1.477, 11.686], [5.953, 2.95, 6.196], [2.788, 7.809, 8.868], [6.414, 7.79, 12.256], [3.918, 0.04, 8.782], [10.438, 6.016, 10.123], [0.288, 3.99, 14.332], [4.91, 0.601, 10.021], [9.634, 3.344, 5.725], [9.035, 6.769, 6.397], [1.346, 0.962, 8.587], [10.436, 7.286, 11.102], [2.603, 7.077, 15.546], [6.416, 5.857, 6.016], [9.182, 10.036, 12.39], [2.049, 9.017, 6.436], [6.311, 1.488, 9.822], [10.226, 0.905, 8.618], [7.117, 6.512, 10.074], [4.352, 7.884, 7.888], [3.193, 3.701, 6.545], [2.217, 6.229, 9.012], [4.154, 6.652, 15.526], [0.735, 9.336, 5.579], [2.875, 8.468, 10.305], [5.259, 3.835, 10.321], [9.304, 1.963, 7.784], [6.43, 7.364, 13.831], [8.743, 6.346, 7.97], [9.842, 10.011, 7.891], [0.925, 7.425, 12.339], [4.4, 3.028, 5.632], [7.817, 9.113, 10.376], [3.531, 5.275, 7.026], [5.275, 2.82, 12.859], [4.444, 4.998, 15.559], [7.236, 1.981, 5.88], [2.794, 10.474, 6.544], [9.833, 9.723, 6.291], [7.792, 6.409, 5.442], [1.517, 3.078, 11.633], [7.011, 5.906, 14.111], [3.943, 6.858, 6.652], [9.582, 0.766, 10.096], [7.516, 4.09, 9.064], [10.416, 8.766, 10.375], [2.828, 7.73, 5.839], [3.059, 2.506, 7.667], [2.815, 0.906, 7.897], [3.91, 1.73, 10.709], [2.224, 3.01, 20.617], [7.516, 2.182, 18.368], [8.118, 10.239, 20.083], [9.215, 10.316, 17.59], [0.488, 5.598, 23.906], [5.761, 2.792, 20.755], [7.298, 1.423, 20.248], [8.761, 3.754, 18.65], [2.239, 8.262, 22.801], [7.487, 5.598, 23.906], [2.838, 5.422, 17.938], [3.811, 0.467, 13.736], [7.489, 6.851, 22.322], [4.616, 3.072, 18.276], [9.237, 8.262, 22.804], [9.206, 10.399, 15.126], [7.486, 4.127, 22.518], [5.735, 3.011, 22.808], [0.487, 9.377, 22.518], [9.236, 4.45, 24.333], [7.489, 0.346, 23.912], [7.485, 1.6, 22.33], [10.474, 2.276, 18.169], [0.488, 0.345, 23.912], [5.742, 9.699, 24.333], [2.238, 4.448, 24.336], [10.384, 1.132, 16.319], [3.214, 8.4, 19.719], [7.49, 9.379, 22.515], [5.443, 0.645, 19.265], [7.408, 6.783, 20.232], [9.954, 5.37, 14.546], [5.732, 1.643, 24.284], [7.747, 8.017, 18.312], [2.236, 6.891, 24.274], [1.995, 9.464, 18.585], [5.737, 6.894, 24.276], [3.986, 5.598, 23.904], [9.434, 9.051, 19.229], [3.984, 4.125, 22.516], [9.235, 9.697, 24.336], [9.239, 1.641, 24.284], [0.673, 1.711, 20.01], [9.689, 7.766, 15.979], [4.04, 2.063, 19.944], [2.235, 1.638, 24.287], [2.797, 10.384, 15.51], [5.735, 4.453, 24.33], [8.126, 9.111, 16.456], [2.534, 0.881, 19.248], [0.444, 10.241, 19.84], [2.235, 3.008, 22.811], [0.487, 6.85, 22.321], [3.988, 6.851, 22.32], [2.24, 9.696, 24.331], [6.67, 2.431, 15.537], [9.24, 6.892, 24.278], [5.999, 8.259, 20.7], [3.555, 9.452, 17.224], [0.487, 1.598, 22.329], [9.808, 2.856, 15.065], [5.561, 6.108, 19.346], [9.235, 3.01, 22.81], [4.933, 5.087, 17.811], [3.984, 1.599, 22.329], [5.74, 8.262, 22.802], [1.172, 10.165, 16.768], [3.99, 0.346, 23.911], [3.992, 9.378, 22.517], [1.696, 1.584, 15.264], [5.9, 1.572, 17.172], [0.487, 4.125, 22.519], [9.214, 2.562, 20.485], [1.702, 4.255, 15.088], [1.666, 9.485, 13.991], [6.669, 0.487, 13.356], [2.399, 5.898, 20.343], [9.114, 7.81, 20.716], [10.11, 8.537, 13.91], [5.008, 7.024, 16.878], [4.859, 7.433, 14.274], [7.337, 8.507, 14.561], [9.671, 4.783, 17.218], [6.401, 10.153, 16.831], [2.712, 10.039, 11.973], [5.237, 8.714, 18.66], [0.668, 7.857, 18.454], [4.144, 1.427, 16.159], [8.429, 5.135, 19.926], [3.029, 3.637, 12.145], [6.974, 4.581, 17.425], [3.584, 2.95, 14.643], [0.919, 6.169, 16.731], [7.921, 4.409, 15.44]]}, "run_times": ["melt and quench of 2 cells with the learned potential PET-MAD, 64 runs (166 atoms): 2,287 to 4,981 s each on 4 vCPUs (AMD EPYC, Intel Xeon).", "r²SCAN relaxation, 128 runs (166 atoms): 161 to 1,592 s each on 16 vCPUs (AMD EPYC, Intel Xeon).", "HSE06 single point, 4 runs (166 atoms): 442 to 631 s each on 16 vCPUs (AMD EPYC)."]}